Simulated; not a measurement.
{"formula": "Ca2Pt2Au", "space_group": "Immm", "property": "Mössbauer parameters", "of": {"nucleus": "197Au"}, "method": {"name": "r²SCAN", "program": "dft", "known_error": "Those of linear gold(I) were 11 to 38% too small, and those of square-planar gold(III) up to 1.9 mm/s off, most of all where the measured one is near zero."}, "notes": ["Spin–orbit coupling is left out, which can move the gradients at and beside Pt and Au. In our tests it moved some heavy elements' by next to nothing, and Bi's in Bi₂Se₃ by over half.", "The line was fitted to shifts from −1.47 to +2.45 mm/s, so one outside that range may be further off."], "structure": {"cell": {"a": 4.523, "b": 5.645, "c": 8.393}, "sites": [["Ca", "4i", 0, 0, 0.3001], ["Pt", "4g", 0, 0.2692, 0], ["Au", "2b", 0, 0.5, 0.5]], "relaxed_in": "r²SCAN", "starting_structure": "a guess, made by putting other elements into a structure that a learned potential had relaxed, and scaling its cell"}, "values": {"sites": {"Au": {"isomer_shift_mm_per_s": null, "quadrupole_splitting_mm_per_s": 3.64, "Vzz_1e21_V_per_m2": 32.4, "asymmetry": 0.62, "Vzz_axis": "along c"}}}, "ground_state": {"method": "r²SCAN", "program": "dft", "energy_above_hull_meV_per_atom": 10, "magnetic_order": "none"}, "notes_on_the_results": {"notes": ["The parameters are for atoms at rest. Velocities are for the γ ray of 77.3 keV. The splitting has the sign of eQVzz, for the ground level's tabulated quadrupole moment Q of +547 mb (Stone, IAEA, INDC(NDS)-0833, 2021).", "At Au the isomer shift comes out as +3.88 mm/s.", "By Löwdin's projections in the DFT code, Au's d orbitals hold 9.68 electrons, and dxy + dx²−y² − (dxz + dyz)/2 − dz² is −0.05, with z along the axis of Vzz. These counts move charge from anions to cations, so they compare only between sites with like neighbours, and to about 0.03 electron. A positive imbalance makes Vzz more positive, but uneven p orbitals, which aren't counted, often outweigh it.", "The isomer shift is against a source in Pt, from the density at the nucleus by a straight line that is fitted to the measured shifts of 12 sites. It misses those by nearly a fifth of their range, so the shift isn't given as a value."]}, "run_times": {"this_property": ["r²SCAN single point with electric field gradients (5 atoms, 3,888 k-points): 79 s on 4 vCPUs (Intel Xeon).", "r²SCAN single point with electric field gradients on a coarser k-mesh as a check (5 atoms, 1,728 k-points): 1.9 min on 4 vCPUs (Intel Xeon).", "r²SCAN single point (5 atoms, 864 k-points): 35 s on 4 vCPUs (Intel Xeon).", "Together these used 15 vCPU-minutes."]}}